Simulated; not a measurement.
{"formula": "Rb2Ni2CoS4", "space_group": "Fmmm", "property": "magnetic ground state among collinear orders", "method": {"name": "r²SCAN", "program": "dft", "known_error": "On insulators without a U in our tests, it told rightly whether a magnet has a net moment or is an antiferromagnet in 124 of 135, missed measured ordered moments by 0.4 μB on average, and gave an order to 9 of 22 that really have none. Its competing phases and elements may have used any of our builds. Put on one zero, their energies agreed within 0.13 meV per atom in nine of ten, but about one magnetic run in fifty ended in another state."}, "notes": ["The moments are spins alone, and a site's is that within a sphere whose radius is about 0.4 of its atom's shortest bond.", "r²SCAN's large moments can open a gap in a chalcogenide or pnictide of Fe, Co or Ni that is really a metal, as FeSe is, though a real gap may also be over twice as wide."], "caution": "Some of these results are doubtful; see the notes after them.", "structure": {"cell": {"a": 5.857, "b": 9.853, "c": 13.945}, "sites": [["Rb", "8i", 0, 0, 0.3374], ["Ni", "8e", 0.25, 0.25, 0], ["Co", "4a", 0, 0, 0], ["S", "16m", 0, 0.1687, 0.1038]], "relaxed_in": "r²SCAN", "starting_structure": "a calculated one from the Open Quantum Materials Database"}, "values": {"magnetic_order": "ferromagnetic", "kind_of_order_is_decided_in_this_method": false, "net_moment_μB_per_formula_unit": 1.0, "magnetisation_T": 0.058, "site_moments_μB": {"Co": 1.05}, "list_of_orders": [{"order": "spins opposed in none of the Co–Co pairs at 5.73 Å and all at 7.56 Å", "energy_meV_per_magnetic_atom": -0.2}, {"order": "parallel spins", "energy_meV_per_magnetic_atom": 0}, {"order": "spins opposed in half of the Co–Co pairs at 5.73 Å and half at 7.56 Å", "energy_meV_per_magnetic_atom": 0.1}, {"order": "spins opposed in all of the Co–Co pairs at 5.73 Å and none at 7.56 Å", "energy_meV_per_magnetic_atom": 0.4}]}, "ground_state": {"method": "r²SCAN", "program": "dft", "energy_above_hull_meV_per_atom": 24}, "notes_on_the_results": {"notes": ["By their coarse meshes of k-points, the list's energies can be several meV off.", "The lowest orders that were compared lie within 1 meV per magnetic atom of each other, so in this method the crystal would order only below about 10 K, if at all, unless other pairs of spins couple more strongly.", "The magnetic order is undecided, since the lowest states are too close to rank with confidence. One of them has opposed spins and no net moment, and the values are for another.", "No state is clearly lower than this one, of those found from six collinear starts. The list's distances and energies, per Co, are from rougher runs with fewer k-points, on the structure relaxed from parallel spins. With the full k-points, and relaxed only where that promised a gain, the best other state lies 0.2 meV per Co lower. That is so slight that parallel spins are shown by convention. In the rougher runs, an opposed order at +0.4 meV per Co has a gap in r²SCAN that is 0.28 eV wider than parallel spins'. The list leaves out further states, from +0.7 up."]}}